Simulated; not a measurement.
{"formula": "InAlN2", "space_group": "Pmc2_1", "property": "point defect", "of": {"defect": "O on N's site", "site": ["N", "2b", 0.5, 0.3659, 0.1484]}, "method": {"name": "HSE06 supercell at one k-point, with the atoms held where r²SCAN left them after a search in PBEsol, and corrected for its size", "program": "VASP 6.6.1, with our DFT code for the band gap and the permittivities, and pydefect 0.10.1 for the correction", "known_error": "Twenty donors' levels were 0.13 eV from measured ones on average, but the eight deeper than 0.1 eV were 0.3 off and the worst 1.2."}, "notes": ["Only the nearest neighbours are listed, so longer bonds may be left out.", "The remaining notes are on the crystal's structure and ground state.", "The gap in r²SCAN is typically 20 to 30% too narrow, by our tests."], "caution": "Some of these results are doubtful; see the notes after them.", "structure": {"cell": {"a": 3.294, "b": 5.771, "c": 5.372}, "sites": [["In", "2a", 0, 0.176, 0], ["Al", "2b", 0.5, 0.3394, 0.4984], ["N", "2a", 0, 0.1893, 0.5937], ["N", "2b", 0.5, 0.3659, 0.1484]], "relaxed_in": "r²SCAN", "starting_structure": "an ordered model of a disordered alloy, made by putting other elements into a structure from the Materials Project or the Crystallography Open Database and relaxing it with the learned potential PET-OMat"}, "values": {"host_band_gap_eV": 2.5, "stable_charges": [1, 0], "transition_levels": [{"charges": "+1/0", "above_valence_band_eV": 2.48, "below_conduction_band_eV": 0.03, "kind": "shallow donor"}]}, "ground_state": {"method": "r²SCAN", "program": "our DFT code", "energy_above_hull_meV_per_atom": 39, "magnetic_order": "none"}, "notes_on_the_results": {"notes": ["Charges from +1 to −1 were calculated, in a supercell of 64 atoms whose images lie 10.3 Å apart. There, at one mean-value k-point, away from Γ, VASP relaxed ten defect structures with PBEsol, and then, with r²SCAN, the best at each charge that the defect held. A relaxation stops, often at its first step in the second functional, once it is predicted to gain under 4 meV more in the first or 8 meV in the second, and that gain is counted. One that runs out of steps may have up to 50 meV left. The size correction (after Kumagai and Oba) uses a static permittivity of 9.6 to 11.0 by axis. Of two sites it is on the one that is lowest at a charge of +1, by 0.24 eV in PBEsol. Its other charges were started only there, and on another site its levels may differ.", "VASP then ran HSE06 on two of the defect's structures and on the perfect cell, with the atoms held. Those are the states that were stable in r²SCAN or might become so, and the hybrid hasn't tested any other charge. The valence-band top is the perfect cell's highest level, moved by r²SCAN's step from its k-point to the true top, and the gap of 2.5 eV is HSE06's by our DFT code.", "As the Fermi level rises through the gap, the defect's charge goes from +1 to 0. (+1/0) is shallow: no deeper state of its electron was found, and a hydrogen-like model with a calculated band mass of 0.21 free-electron masses binds it by roughly 0.028 eV. No negative state was found to be stable in the gap.", "Counting from the valence-band top, the study from r²SCAN's energies, in the same gap, has (+1/0) shallow, about 0.028 eV from the conduction-band bottom by a hydrogen-like model.", "At a charge of +1, it has 2 Al at 1.90 Å and 2 In at 2.22 Å, where N had 2 Al at 1.88 Å and 2 In at 2.13 Å.", "A shallow level's depth isn't the hybrid's own, since the model takes its mass and permittivity from the study in r²SCAN. HSE06 often makes so wide a gap too narrow, by a few tenths of an eV or, in the widest, by over 2 eV, so levels may lie further from one edge or both than is given, and one just inside the true gap may be missed.", "The remaining notes are on the crystal's structure and ground state.", "Another structure of this formula, one from the Materials Project in space group Pna2_1, lies 26 meV per atom below the crystal."]}, "run_times": {"this_property": ["Our DFT code, r²SCAN single point (8 atoms, 90 k-points): 6 s on 4 vCPUs (AMD EPYC).", "Our DFT code, HSE06 single point with band energies (8 atoms, 108 k-points, bands at 2 k-points): 31 s on 16 vCPUs (AMD EPYC).", "Our DFT code, r²SCAN single point with band energies (8 atoms, 250 k-points, bands at 4 k-points): 8 s on 4 vCPUs (AMD EPYC).", "Our DFT code, r²SCAN DFPT Γ-point phonons, permittivity and Born charges with their ground state (8 atoms, 144 k-points, further k-points of its own for the field's response): 22 s on 16 vCPUs (AMD EPYC).", "pydefect, finite-size charge corrections, 13 runs: 2 s each on 4 vCPUs (AMD EPYC), summing to 26 s.", "Its runs, timed or not, include those on the perfect crystal, and the semilocal search for the defect's structures."]}}